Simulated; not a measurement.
{"formula": "Y2ScAu3", "space_group": "P4/mmm", "property": "electric field gradients and quadrupole couplings", "method": {"name": "r²SCAN", "program": "dft", "known_error": "These runs use's own PAW data, which differ from the ground state's."}, "notes": ["The gradients are for atoms at rest. Vzz is the tensor's principal value of largest size. A coupling is the size of eQVzz/h, for the isotope's tabulated quadrupole moment Q (Stone, IAEA, INDC(NDS)-0833, 2021). A site's number counts its element's sites in the structure's order.", "Spin–orbit coupling is left out, which can move the gradients at and beside Au. In our tests it moved some heavy elements' by next to nothing, and Bi's in Bi₂Se₃ by over half."], "caution": "Some of these results are doubtful; see the notes after them.", "structure": {"cell": {"a": 3.517, "c": 10.558}, "sites": [["Y", "2g", 0, 0, 0.3269], ["Sc", "1a", 0, 0, 0], ["Au", "1d", 0.5, 0.5, 0.5], ["Au", "2h", 0.5, 0.5, 0.1482]], "relaxed_in": "r²SCAN", "starting_structure": "a calculated one from the Alexandria database"}, "values": {"sites": {"Y": {"Vzz_1e21_V_per_m2": -1.25, "asymmetry": 0.0}, "Sc": {"Vzz_1e21_V_per_m2": 0.87, "asymmetry": 0.0, "isotope": "45Sc", "quadrupole_coupling_size_MHz": 4.65, "highest_NQR_line_MHz": 0.997}, "Au1": {"Vzz_1e21_V_per_m2": 2.77, "asymmetry": 0.0, "Vzz_axis": "along c", "isotope": "197Au", "quadrupole_coupling_size_MHz": 36.6, "highest_NQR_line_MHz": 18.3}, "Au2": {"Vzz_1e21_V_per_m2": -4.5, "asymmetry": 0.0, "Vzz_axis": "along c (towards a neighbouring Au)", "isotope": "197Au", "quadrupole_coupling_size_MHz": 59.5, "highest_NQR_line_MHz": 29.7}}}, "ground_state": {"method": "r²SCAN", "program": "dft", "energy_above_hull_meV_per_atom": 38, "magnetic_order": "none"}, "notes_on_the_results": {"notes": ["At Au1, a coarser mesh of k-points changes the gradient by 8%.", "By Löwdin's projections in the DFT code, Au1's d orbitals hold 9.60 electrons, and dxy + dx²−y² − (dxz + dyz)/2 − dz² is +0.01, with z along the axis of Vzz; Au2's d orbitals hold 9.60 electrons, and dxy + dx²−y² − (dxz + dyz)/2 − dz² is 0.00, with z along the axis of Vzz. These counts move charge from anions to cations, so they compare only between sites with like neighbours, and to about 0.03 electron. A positive imbalance makes Vzz more positive, but uneven p orbitals, which aren't counted, often outweigh it.", "The gradient at Au1 and Au2 is less sure than the known error says. Those of linear gold(I) were 11 to 38% too small, and those of square-planar gold(III) up to 1.9 mm/s off, most of all where the measured one is near zero.", "At Y and Sc, a coarser mesh of k-points may change the gradient by up to a quarter, or by 0.04 × 10²¹ V/m² where it is small."]}, "run_times": {"this_property": ["r²SCAN single point with electric field gradients (6 atoms, 3,240 k-points): 54 s on 4 vCPUs (Intel Xeon).", "r²SCAN single point with electric field gradients on a coarser k-mesh as a check (6 atoms, 1,352 k-points): 33 s on 4 vCPUs (Intel Xeon).", "r²SCAN single point (6 atoms, 726 k-points): 20 s on 4 vCPUs (AMD EPYC).", "Together these used 7.1 vCPU-minutes."]}}